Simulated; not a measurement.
{"formula": "SnGe7", "space_group": "P-43m", "property": "Bader charges", "method": {"name": "r²SCAN, with Bader's analysis of the density", "program": "our DFT code", "known_error": "In our tests on over 100 crystals, our DFT code's and VASP's mean charges of an element differed by 0.01 e in the median, and by about 0.3 e at most, in perchlorates, where our DFT code's match a calculation with all the electrons."}, "notes": ["Sites are numbered by element in the order of the structure's list, and are given only where an element's atoms differ by 0.05 e or more.", "A Bader charge is not an oxidation state: in a salt it's usually smaller, and in an alloy it also counts how the atoms share the space.", "Our own script averages the atoms' charges, and gives any maximum of the density on a bond between two like atoms of a non-metal or metalloid to those atoms.", "Electrons between the atoms, as in an electride, count as an atom's unless the density has a maximum there.", "The values leave out spin–orbit coupling.", "The remaining notes are on the crystal's structure and ground state.", "r²SCAN puts grey tin, the reference for Sn, about 0.1 eV per atom too far below white tin, the metal (against the real difference in Mehl et al., arXiv:2010.07168). So a metal's formation energy can be about 0.1 eV too high for each Sn atom, as our fit to measured intermetallics also finds, with a wide scatter. That changes its energy above the hull only where elemental Sn is a competing phase."], "caution": "The crystal's structure or ground state is in some doubt; see the notes after the results.", "values": {"mean_charges_e": {"Sn": 0.33, "Ge": -0.05}, "charges_of_unlike_sites_e": {"Ge1": 0.02, "Ge2": -0.1}, "mean_basin_volumes_Å3": {"Sn": 27.6, "Ge": 23.9}}, "structure": {"cell": {"a": 5.795}, "sites": [["Sn", "1a", 0, 0, 0], ["Ge", "3c", 0, 0.5, 0.5], ["Ge", "4e", 0.2584, 0.2584, 0.2584]], "relaxed_in": "r²SCAN", "starting_structure": "an ordered model of a disordered alloy, made by putting other elements into a structure from the Materials Project or the Crystallography Open Database and relaxing it with the learned potential PET-OMat"}, "ground_state": {"method": "r²SCAN", "program": "our DFT code", "energy_above_hull_meV_per_atom": 35, "magnetic_order": "none"}, "notes_on_the_results": {"notes": ["The remaining notes are on the crystal's structure and ground state.", "The ground state's bands, in r²SCAN, touch or overlap only slightly, and that functional can close a real gap."]}, "run_times": {"this_property": ["Our DFT code, r²SCAN single point with Bader charges (8 atoms, 500 k-points): 10 s on 4 vCPUs (AMD EPYC)."]}}